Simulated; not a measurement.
{"material": "amorphous Y₀.₇Nb₀.₃O₁.₈ on In₂AsP", "family": "amorphous insulators on silicon, germanium and other cubic channels", "design": {"channel": "In2AsP", "host": "Y", "guest": "Nb", "share": 0.3, "nitrogen": 0}, "what": "one cell of amorphous Y₀.₇Nb₀.₃O₁.₈", "formula": "Nb11Y25O65", "method": "Quenched from the melt with the learned potential PET-MAD, which also gave the vibrations, and relaxed with its cell in r²SCAN (our DFT code). The gap with vibrations is from one snapshot, so its difference from the gap at rest is noisy. A gap is at Γ. It passes over one filled level for every 20 anions, and up to as many empty ones that are spread over fewer than ten atoms. The optical permittivity is from r²SCAN in VASP.", "check_against_measurements": {"summary": "This method failed its check, against internal photoemission from one group on 12 channels and photoemission from seven groups on silicon. Between channels, a change in the insulator's conduction edge over the channel's valence edge was 0.68 eV off (root mean square), where 0.5 was allowed and predicting no change gives 0.70. A change of insulator was 0.69 eV off for electrons, against 0.64, and 0.87 for holes, against 0.92. Without silica, both were about twice as far off as predicting no change. Against internal photoemission, the conduction edges of insulators other than silica lay 0.5 eV too low on silicon, on average, and 0.5 eV too high on germanium. Barriers for holes were 0.7 eV too high on average, and Al₂O₃'s and HfO₂'s on silicon 0.9 to 2.3 eV too high. Nine of the alloy channels weren't compared, SiGe among them. The channel's gap, which the barrier for electrons subtracts, is unchecked, as are the density, the permittivity and the bonds.", "properties": {}}, "caveats": ["By our own rule, a cell is partly crystallised if its cations' strongest Bragg peak is over half a perfect crystal's. Glassy ones have 0.15 to 0.4 of it, and some lie between.", "The hybrid's gaps of these glasses can miss those of real films by about 2 eV either way. Silica's is 9.9 eV against a measured 8.9 (Afanas'ev and Stesmans, 2000)."], "quench_ps": 13.8, "partly_crystallised": false, "density_g_cm3": 4.591, "optical_permittivity_zz": 3.854, "gap_ev": {"r2scan": 3.633, "hse06": 4.692, "dielectric_dependent_pbe0": 5.545, "dielectric_dependent_pbe0_with_vibrations": 5.286}, "cations": {"Nb": {"anions_around": 5.091, "median_bond_angstrom": 1.921}, "Y": {"anions_around": 6.52, "median_bond_angstrom": 2.3}}, "largest_force_left_ev_angstrom": 0.054, "structure_from_learned_potential": {"lattice_angstrom": [[11.581, 0.0, 0.0], [0.0, 11.581, 0.0], [0.0, 0.0, 11.581]], "sites_fractional": [["O", 0.8687, 0.019, 0.3884], ["O", 0.1267, 0.0543, 0.6055], ["O", 0.3059, 0.1416, 0.1129], ["O", 0.5543, 0.0576, 0.3595], ["Y", 0.5519, 0.6702, 0.4446], ["O", 0.248, 0.7486, 0.9257], ["O", 0.9012, 0.7416, 0.8813], ["O", 0.3107, 0.9696, 0.3673], ["O", 0.3172, 0.3818, 0.0569], ["Nb", 0.7207, 0.1685, 0.7907], ["Nb", 0.4158, 0.8356, 0.9553], ["O", 0.7228, 0.4199, 0.6568], ["O", 0.6284, 0.5241, 0.9661], ["Nb", 0.6754, 0.4733, 0.278], ["O", 0.522, 0.2941, 0.4586], ["O", 0.7295, 0.755, 0.5267], ["Nb", 0.7654, 0.6208, 0.9372], ["O", 0.4793, 0.8205, 0.3235], ["O", 0.2915, 0.2496, 0.5971], ["O", 0.4562, 0.7222, 0.0742], ["Y", 0.7004, 0.2925, 0.5261], ["Y", 0.0922, 0.6539, 0.5378], ["O", 0.5462, 0.4157, 0.1842], ["Y", 0.4387, 0.5266, 0.067], ["O", 0.7494, 0.8747, 0.7778], ["Y", 0.9453, 0.8197, 0.2103], ["Y", 0.0547, 0.8055, 0.9684], ["Y", 0.8773, 0.1975, 0.274], ["O", 0.4592, 0.3651, 0.6785], ["O", 0.1308, 0.8899, 0.1969], ["Y", 0.199, 0.2948, 0.1833], ["O", 0.8141, 0.176, 0.657], ["O", 0.5152, 0.8454, 0.5431], ["Y", 0.2222, 0.3521, 0.8971], ["Nb", 0.1903, 0.0217, 0.1137], ["O", 0.0761, 0.1914, 0.4085], ["Nb", 0.2544, 0.5616, 0.3322], ["Y", 0.6058, 0.7917, 0.176], ["Y", 0.0317, 0.3797, 0.4191], ["Y", 0.5054, 0.2358, 0.278], ["O", 0.5545, 0.6107, 0.6244], ["Y", 0.7983, 0.5733, 0.5892], ["O", 0.33, 0.9188, 0.0934], ["O", 0.0083, 0.6802, 0.1108], ["Y", 0.2346, 0.1236, 0.467], ["Y", 0.5837, 0.4795, 0.7684], ["Y", 0.7499, 0.9401, 0.9554], ["Y", 0.6934, 0.3294, 0.0532], ["O", 0.9444, 0.7013, 0.6524], ["O", 0.9151, 0.9215, 0.0566], ["O", 0.9695, 0.3516, 0.2493], ["O", 0.7001, 0.3012, 0.2972], ["O", 0.7909, 0.4902, 0.173], ["O", 0.763, 0.8342, 0.2928], ["O", 0.8846, 0.9292, 0.5961], ["O", 0.1945, 0.488, 0.48], ["O", 0.4066, 0.0608, 0.5661], ["O", 0.1612, 0.5277, 0.8455], ["O", 0.0447, 0.8952, 0.7883], ["O", 0.6049, 0.6255, 0.2601], ["Y", 0.1899, 0.0423, 0.7803], ["Nb", 0.9074, 0.8314, 0.7351], ["O", 0.3947, 0.5207, 0.8634], ["O", 0.1199, 0.1991, 0.8425], ["Y", 0.4632, 0.1001, 0.9813], ["O", 0.1288, 0.9997, 0.9693], ["O", 0.3569, 0.9649, 0.8716], ["O", 0.461, 0.7489, 0.8265], ["O", 0.0763, 0.1327, 0.1598], ["O", 0.7297, 0.7489, 0.0362], ["O", 0.5957, 0.176, 0.6622], ["O", 0.6763, 0.3055, 0.8643], ["O", 0.8743, 0.269, 0.457], ["O", 0.3178, 0.2813, 0.3395], ["O", 0.7205, 0.6327, 0.7795], ["O", 0.5679, 0.1953, 0.0964], ["O", 0.3112, 0.6161, 0.1906], ["O", 0.8708, 0.5071, 0.9595], ["O", 0.1445, 0.4684, 0.2559], ["Nb", 0.4339, 0.2035, 0.6738], ["Y", 0.306, 0.8062, 0.2406], ["O", 0.9634, 0.7833, 0.4106], ["O", 0.5525, 0.9183, 0.018], ["O", 0.8397, 0.224, 0.0873], ["O", 0.6182, 0.0639, 0.8638], ["Y", 0.5984, 0.7783, 0.6986], ["O", 0.0821, 0.3428, 0.0263], ["Y", 0.9888, 0.1706, 0.9829], ["Nb", 0.8315, 0.8631, 0.4441], ["Y", 0.9843, 0.485, 0.1161], ["Nb", 0.2782, 0.6281, 0.815], ["O", 0.4075, 0.5481, 0.3969], ["O", 0.3737, 0.1896, 0.8234], ["O", 0.2421, 0.6685, 0.6655], ["O", 0.9585, 0.53, 0.503], ["Nb", 0.4598, 0.9601, 0.4382], ["O", 0.843, 0.0959, 0.8766], ["O", 0.199, 0.705, 0.378], ["Y", 0.3749, 0.3945, 0.5038], ["Y", 0.9527, 0.1089, 0.5432], ["O", 0.6921, 0.5091, 0.4369]]}, "structure_after_r2scan": {"lattice_angstrom": [[11.373, 0.027, -0.068], [0.027, 11.63, 0.025], [-0.068, 0.025, 11.716]], "sites_fractional": [["O", 0.8671, 0.0175, 0.3904], ["O", 0.1281, 0.058, 0.608], ["O", 0.306, 0.1399, 0.1147], ["O", 0.5555, 0.0581, 0.3591], ["Y", 0.555, 0.6703, 0.442], ["O", 0.2459, 0.7481, 0.9273], ["O", 0.8988, 0.7447, 0.8808], ["O", 0.309, 0.97, 0.3666], ["O", 0.3171, 0.3829, 0.0584], ["Nb", 0.7218, 0.1687, 0.7919], ["Nb", 0.4125, 0.8344, 0.9551], ["O", 0.7248, 0.421, 0.6602], ["O", 0.6268, 0.5219, 0.9654], ["Nb", 0.6776, 0.4714, 0.2784], ["O", 0.5291, 0.3, 0.4494], ["O", 0.7304, 0.754, 0.5267], ["Nb", 0.7638, 0.6203, 0.9369], ["O", 0.4814, 0.8219, 0.322], ["O", 0.2915, 0.2496, 0.5929], ["O", 0.4572, 0.7224, 0.072], ["Y", 0.7025, 0.2955, 0.5307], ["Y", 0.0936, 0.6535, 0.5354], ["O", 0.5437, 0.4165, 0.1854], ["Y", 0.4389, 0.5278, 0.0678], ["O", 0.7457, 0.8739, 0.7741], ["Y", 0.9461, 0.8176, 0.2135], ["Y", 0.0525, 0.8073, 0.972], ["Y", 0.8841, 0.1949, 0.2745], ["O", 0.4626, 0.3617, 0.6745], ["O", 0.1288, 0.8926, 0.199], ["Y", 0.197, 0.2956, 0.1841], ["O", 0.8186, 0.1791, 0.6616], ["O", 0.512, 0.8431, 0.5406], ["Y", 0.2198, 0.357, 0.8996], ["Nb", 0.1879, 0.0231, 0.1156], ["O", 0.0719, 0.1878, 0.4059], ["Nb", 0.2562, 0.5636, 0.3314], ["Y", 0.6078, 0.7905, 0.1755], ["Y", 0.0327, 0.3789, 0.4202], ["Y", 0.5057, 0.2346, 0.2754], ["O", 0.5547, 0.609, 0.6216], ["Y", 0.7991, 0.5733, 0.5917], ["O", 0.3261, 0.9163, 0.0913], ["O", 0.0104, 0.6811, 0.1123], ["Y", 0.2338, 0.1226, 0.4663], ["Y", 0.5821, 0.4796, 0.7677], ["Y", 0.7489, 0.9365, 0.9519], ["Y", 0.692, 0.3283, 0.0568], ["O", 0.9476, 0.7005, 0.6547], ["O", 0.9116, 0.917, 0.0604], ["O", 0.9755, 0.3504, 0.2497], ["O", 0.704, 0.3016, 0.2864], ["O", 0.7921, 0.492, 0.1721], ["O", 0.7634, 0.8314, 0.2947], ["O", 0.8837, 0.9284, 0.596], ["O", 0.1968, 0.4883, 0.4766], ["O", 0.4112, 0.0618, 0.5632], ["O", 0.1551, 0.5315, 0.8476], ["O", 0.0439, 0.898, 0.7905], ["O", 0.606, 0.6243, 0.2589], ["Y", 0.1865, 0.0462, 0.7842], ["Nb", 0.9075, 0.831, 0.7343], ["O", 0.3913, 0.517, 0.8615], ["O", 0.1191, 0.2043, 0.8446], ["Y", 0.4624, 0.099, 0.9803], ["O", 0.1236, 0.0049, 0.9721], ["O", 0.353, 0.9646, 0.8727], ["O", 0.4574, 0.7478, 0.8271], ["O", 0.0733, 0.1346, 0.1619], ["O", 0.7289, 0.7457, 0.0356], ["O", 0.5976, 0.175, 0.6613], ["O", 0.6803, 0.3042, 0.8665], ["O", 0.8736, 0.2697, 0.4568], ["O", 0.3164, 0.2777, 0.3403], ["O", 0.7185, 0.6324, 0.7801], ["O", 0.5655, 0.1959, 0.0955], ["O", 0.3129, 0.6189, 0.1917], ["O", 0.8744, 0.5103, 0.959], ["O", 0.1473, 0.4707, 0.2533], ["Nb", 0.4324, 0.2009, 0.6739], ["Y", 0.3053, 0.8069, 0.2404], ["O", 0.9672, 0.783, 0.4134], ["O", 0.5526, 0.9182, 0.0173], ["O", 0.8399, 0.2222, 0.0895], ["O", 0.616, 0.0652, 0.8628], ["Y", 0.5935, 0.7759, 0.6962], ["O", 0.0802, 0.3445, 0.0276], ["Y", 0.9882, 0.1742, 0.984], ["Nb", 0.8324, 0.8623, 0.4449], ["Y", 0.9856, 0.4869, 0.1175], ["Nb", 0.2755, 0.6289, 0.8158], ["O", 0.4117, 0.5467, 0.3957], ["O", 0.3724, 0.188, 0.8215], ["O", 0.2405, 0.6674, 0.6673], ["O", 0.9595, 0.528, 0.5049], ["Nb", 0.4607, 0.9602, 0.4363], ["O", 0.845, 0.0924, 0.8777], ["O", 0.2004, 0.7065, 0.3774], ["Y", 0.3782, 0.393, 0.5009], ["Y", 0.9511, 0.1083, 0.5437], ["O", 0.6966, 0.5075, 0.4357]]}, "run_times": ["r²SCAN and HSE06 on the channel's crystal in our DFT code (8 atoms): 118 s on 16 vCPUs (AMD EPYC).", "melt, quench and vibrations of the glass with PET-MAD, 6 runs (101 atoms): 1,978 to 2,831 s each on 4 vCPUs (AMD EPYC).", "r²SCAN relaxation of the glass in our DFT code, 6 runs (101 atoms): 98 to 548 s each on 16 vCPUs (AMD EPYC, Intel Xeon).", "levels of the glass in our DFT code, once with HSE06 and twice with dielectric-dependent PBE0, 6 runs (101 atoms): 215 to 420 s each on 16 vCPUs (AMD EPYC, Intel Xeon).", "melt and quench of the insulator on the channel with PET-MAD, 10 runs (240 atoms): 745 to 1,573 s each on 16 vCPUs (AMD EPYC, Intel Xeon).", "r²SCAN relaxation of the stack in our DFT code, 10 runs (240 atoms): 264 to 1,631 s each on 16 vCPUs (AMD EPYC, Intel Xeon)."]}